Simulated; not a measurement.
{"formula": "Ca2LaAu3", "space_group": "Cmmm", "property": "electric field gradients and quadrupole couplings", "method": {"name": "r²SCAN", "program": "dft", "known_error": "These runs use's own PAW data, which differ from the ground state's."}, "notes": ["The gradients are for atoms at rest. Vzz is the tensor's principal value of largest size. A coupling is the size of eQVzz/h, for the isotope's tabulated quadrupole moment Q (Stone, IAEA, INDC(NDS)-0833, 2021). A site's number counts its element's sites in the structure's order.", "Spin–orbit coupling is left out, which can move the gradients at and beside Au. In our tests it moved some heavy elements' by next to nothing, and Bi's in Bi₂Se₃ by over half."], "caution": "Some of these results are doubtful; see the notes after them.", "structure": {"cell": {"a": 5.185, "b": 15.549, "c": 3.665}, "sites": [["Ca", "4i", 0, 0.3298, 0], ["La", "2a", 0, 0, 0], ["Au", "2c", 0.5, 0, 0.5], ["Au", "4j", 0, 0.1661, 0.5]], "relaxed_in": "r²SCAN", "starting_structure": "a calculated one from the Alexandria database"}, "values": {"sites": {"Ca": {"Vzz_1e21_V_per_m2": -0.2, "asymmetry": 0.47, "isotope": "43Ca", "quadrupole_coupling_size_MHz": 0.2, "highest_NQR_line_MHz": 0.042}, "La": {"Vzz_1e21_V_per_m2": 3.68, "asymmetry": 0.03, "isotope": "139La", "quadrupole_coupling_size_MHz": 18.3, "highest_NQR_line_MHz": 3.92}, "Au1": {"Vzz_1e21_V_per_m2": -7.38, "asymmetry": 0.06, "Vzz_axis": "along b", "isotope": "197Au", "quadrupole_coupling_size_MHz": 97.6, "highest_NQR_line_MHz": 48.8}, "Au2": {"Vzz_1e21_V_per_m2": 3.15, "asymmetry": 0.73, "Vzz_axis": "along b", "isotope": "197Au", "quadrupole_coupling_size_MHz": 41.7, "highest_NQR_line_MHz": 22.6}}}, "ground_state": {"method": "r²SCAN", "program": "dft", "energy_above_hull_meV_per_atom": 36, "magnetic_order": "none"}, "notes_on_the_results": {"notes": ["At Au2, a coarser mesh of k-points changes the gradient by 16%.", "By Löwdin's projections in the DFT code, Au1's d orbitals hold 9.64 electrons, and dxy + dx²−y² − (dxz + dyz)/2 − dz² is −0.04, with z along the axis of Vzz; Au2's d orbitals hold 9.67 electrons, and dxy + dx²−y² − (dxz + dyz)/2 − dz² is +0.02, with z along the axis of Vzz. These counts move charge from anions to cations, so they compare only between sites with like neighbours, and to about 0.03 electron. A positive imbalance makes Vzz more positive, but uneven p orbitals, which aren't counted, often outweigh it.", "The gradient at Au1 and Au2 is less sure than the known error says. Those of linear gold(I) were 11 to 38% too small, and those of square-planar gold(III) up to 1.9 mm/s off, most of all where the measured one is near zero.", "At Ca and La, a coarser mesh of k-points may change the gradient by up to a quarter, or by 0.04 × 10²¹ V/m² where it is small."]}, "run_times": {"this_property": ["r²SCAN single point with electric field gradients (6 atoms, 2,688 k-points): 2.8 min on 4 vCPUs (Intel Xeon).", "r²SCAN single point with electric field gradients on a coarser k-mesh as a check (6 atoms, 1,152 k-points): 28 s on 4 vCPUs (Intel Xeon).", "r²SCAN single point (6 atoms, 640 k-points): 27 s on 4 vCPUs (AMD EPYC).", "Together these used 15 vCPU-minutes."]}}